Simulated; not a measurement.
{"formula": "Rb2GeAs2Se6", "space_group": "P-3", "property": "refractive index and optical absorption", "method": {"name": "r²SCAN+rVV10 by independent particles, moved to HSE06's gap, without excitons, local fields, phonons or spin–orbit coupling", "program": "dft", "known_error": "In our tests on 54 crystals with direct gaps over 1.2 eV, it missed the refractive index measured below the gap by 3% on average, while Abbe numbers were about a quarter too high, and absorption near the edge was often only half the measured."}, "notes": ["Coordinates of k are in the reciprocal axes of the conventional cell."], "caution": "The crystal's structure or ground state is in some doubt; see the notes after the results.", "values": {"refractive_index_at_long_wavelengths": 2.97, "electronic_permittivity": 8.82, "refractive_index_at_589_nm": 2.6, "refractive_index_at_589_nm_by_polarisation": {"across c": 2.62, "along c": 2.66}, "birefringence_at_long_wavelengths": 0.791, "birefringence_at_589_nm": 0.037, "abbe_number": null, "onset_of_direct_absorption_at_1_per_μm_eV": 1.18, "onset_above_band_gap_eV": 0.27, "onset_of_direct_absorption_at_10_per_μm_eV": 1.25, "direct_absorption_at_589_nm_per_μm": 16, "efficiency_of_an_ideal_solar_cell_0.5_μm_thick_by_direct_absorption_percent": 23.6}, "structure": {"cell": {"a": 6.94, "c": 7.561}, "sites": [["Rb", "2d", "1/3", "2/3", 0.4013], ["Ge", "1a", 0, 0, 0], ["As", "2d", "1/3", "2/3", 0.9429], ["Se", "6g", 0.1151, 0.326, 0.7841]], "relaxed_in": "r²SCAN+rVV10", "starting_structure": "a calculated one from the Alexandria database"}, "ground_state": {"method": "r²SCAN+rVV10", "program": "dft", "energy_above_hull_meV_per_atom": 43, "magnetic_order": "none"}, "notes_on_the_results": {"notes": ["Every transition is moved up by 0.34 eV, which makes the least direct gap 1.16 eV, as in HSE06. The band gap in HSE06 is 0.91 eV, and without phonons nothing is absorbed between the two.", "The transition across r²SCAN+rVV10's least direct gap, at a point near k = (0.06, 0, 0), is weak: its Kane energy 2|p|²/m is 0.05 eV, as a mean over polarisations (0.02 across c and 0.12 along c). The first transition at that point whose mean Kane energy is 1 eV or more lies 1.63 eV higher. But absorption is strong just above that gap, so the transition across the least direct gap doesn't describe the edge.", "The polarisations' onsets lie close together: their spread, from where one reaches 1 per μm to where all do, is 0.01 eV.", "Up to 8 eV, the mean ε₂, smoothed by 0.1 eV, has 6 peaks, of which the lowest in energy and the most prominent are 6.7 at 1.4 eV, 8.7 at 3.2 eV, 7.4 at 5.0 eV and 9.4 at 6.6 eV.", "Light of 589 nm lies above the direct gap, so the index there is the real part of a complex one, which we haven't tested and which can change fast with the wavelength. The mean index doesn't rise from 656 nm to 486, where it is 3.04 and 2.87, so it has no Abbe number.", "Sunlight (AM1.5G) offers 52.1 mA/cm² above the band gap of 0.91 eV, of which a film 500 nm thick on a mirror, with no reflection at its front, absorbs 41.3 by direct transitions. With only the radiative loss of a perfect absorber with that gap, a film's efficiency would be 23.6%.", "The onsets share the error of HSE06's gap. In our tests on 27 semiconductors to which it gave under 1 eV, HSE06 missed the measured gap by 0.2 eV on average.", "The remaining notes are on the crystal's structure and ground state.", "At its size, the gap in r²SCAN+rVV10 is typically 20 to 40% too narrow, by our tests, and can be under half the real one."]}, "run_times": {"this_property": ["HSE06 single point with band energies (11 atoms, 4×4×4 k-mesh, bands at 2 k-points): 39 s on 16 vCPUs (Intel Xeon).", "r²SCAN+rVV10 single point with independent-particle optics (11 atoms, 5×5×5 k-mesh, 136 bands, k·p interpolation between the k-points): 80 s on 4 vCPUs (Intel Xeon).", "r²SCAN+rVV10 single point with independent-particle optics (11 atoms, 5×5×5 k-mesh, 1 k-point for the optics, 18 empty bands): 49 s on 4 vCPUs (Intel Xeon).", "Together these used 19 vCPU-minutes."]}}